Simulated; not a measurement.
{"formula": "PbHgNpCl6", "space_group": "P-31c", "property": "orbital make-up of the electronic states", "method": {"name": "r²SCAN+rVV10, with Löwdin's projections of the states", "program": "our DFT code", "known_error": "In our tests on 61 crystals, our DFT code and VASP agreed within 0.05 eV on a centre and 1 point on a share nine times in ten, but another choice of orbitals often changes a share by 10 to 60% of itself, and typically moves a centre by 0.1 eV, or by 0.3 for an early metal's d and 0.7 for a metal's p."}, "notes": ["Our DFT code projects the states on free atoms' orbitals, made orthogonal by Löwdin's method, and our own script averages over energy, so counts and shares are approximate.", "A shell's centre is the mean energy of the middle 80% of its filled states, over all its element's atoms, and its marks are the means around their 10% and 90% points. Its count includes its share of the bonds, so a formally empty shell has one too.", "Energies are from the valence-band top, and states are counted down to −12 eV, or −17 for Pb 6s, Pb 6p, Hg 5d, Np 6d and Cl 3p. A shell may have gaps between its marks, so its centre is a mean and needn't be a level. Weight in a distant band can pull a mark far out, and the centre too.", "In reality the 5f states of Np are much changed by spin–orbit coupling and by correlation, which are left out, so their figures are only a rough guide.", "The shares of the highest filled and the lowest empty state are means over any states that are degenerate with them. Those within 0.3 eV can differ, since a flatter band nearby can outweigh that state.", "The d shell of Np is wide enough to take in part of the neighbours' states, so its weight in the filled states can be too high.", "These states are calculated without spin–orbit coupling, which would split Hg 5d and Pb 6p.", "The remaining notes are on the crystal's structure and ground state.", "A partly filled 5f shell has several states in r²SCAN, and a calculation can end in one that is up to 0.1 eV per atom above the lowest, with another gap and another ranking of the magnetic orders.", "The ground state's moments on neptunium are the spins alone, without the orbital moments that spin–orbit coupling brings. The real moments on neptunium, and their order, may be quite different, or they may vanish.", "r²SCAN puts the filled 5f levels of neptunium too high and the empty ones too low, so the real gap may be much wider than r²SCAN's, as it was by 1.5 to 2 eV in our tests of three dioxides.", "r²SCAN+rVV10 can choose the wrong magnetic order, or give one to a crystal that really has none."], "caution": "Some of these results are doubtful; see the notes after them.", "structure": {"cell": {"a": 7.386, "c": 13.378}, "sites": [["Pb", "2c", "1/3", "2/3", 0.25], ["Hg", "2b", 0, 0, 0], ["Np", "2d", "2/3", "1/3", 0.25], ["Cl", "12i", 0.0274, 0.3972, 0.6365]], "relaxed_in": "r²SCAN+rVV10", "starting_structure": "a calculated one from the Alexandria database"}, "values": {"filled_shells": {"Pb 6s": {"electrons_per_atom": 2.0, "centre_eV": -7.33, "lower_mark_eV": -8.8, "upper_mark_eV": -2.1}, "Pb 6p": {"electrons_per_atom": 1.2, "centre_eV": null, "lower_mark_eV": null, "upper_mark_eV": -3.2}, "Hg 5d": {"electrons_per_atom": 10.0, "centre_eV": -4.1, "lower_mark_eV": -4.4, "upper_mark_eV": -3.7}, "Np 6d": {"electrons_per_atom": 2.1, "centre_eV": null, "lower_mark_eV": null, "upper_mark_eV": -3.0}, "Np 5f": {"electrons_per_atom": 3.8, "centre_eV": -1.67, "lower_mark_eV": -3.2, "upper_mark_eV": -1.1}, "Cl 3p": {"electrons_per_atom": 5.3, "centre_eV": -3.37, "lower_mark_eV": -4.5, "upper_mark_eV": -2.5}}, "shares_within_0.3_eV_of_the_valence_band_top_percent": {"Cl 3p": 12, "Np 5f": 5, "Np 6d": 2, "Pb 6p": 1, "the rest": 80}, "shares_within_0.3_eV_of_the_conduction_band_bottom_percent": {"Np 5f": 87, "Cl 3p": 10, "the rest": 2}, "shares_of_the_highest_filled_state_percent": {"Cl 3p": 20, "Np 5f": 6, "Pb 6s": 2, "Np 6d": 1, "the rest": 71}, "shares_of_the_lowest_empty_state_percent": {"Np 5f": 86, "Cl 3p": 11, "the rest": 2}, "other_spins_edge_below_the_valence_band_top_eV": 0.05, "other_spins_edge_above_the_conduction_band_bottom_eV": 0.54, "top_and_bottom_have_opposite_spins": false}, "ground_state": {"method": "r²SCAN+rVV10", "program": "our DFT code", "energy_above_hull_meV_per_atom": 178, "magnetic_order": "ferromagnetic", "kind_of_order_is_decided_in_this_method": false}, "notes_on_the_results": {"notes": ["Part of Pb 6p lies far down, among the s bands, which pull its lower mark down to −15.4 eV, and can pull its centre too, which comes out at −5.58 eV, so neither is given as a value.", "Part of Np 6d lies far down, among the s bands, which pull its lower mark down to −15.6 eV, and can pull its centre too, which comes out at −6.11 eV, so neither is given as a value.", "The rest of the states lies in shells that aren't named, such as most elements' outer s, or in no orbital, as between the atoms. At the valence-band top it is so large that the named shells are a poor description. Most metals' empty p shells aren't projected on, so their neighbours' counts and shares take in part of that weight.", "The remaining notes are on the crystal's structure and ground state.", "The crystal's relaxation moved far from the starting structure.", "The crystal's strongest bonds, judged by their lengths, formed layers before its relaxation, and now form a three-dimensional network.", "The magnetic order is undecided, since the lowest states are too close to rank with confidence. The spins lie 7.4 Å or more apart and hardly couple, so they would be paramagnetic at all but the lowest temperatures."]}, "run_times": {"this_property": ["Our DFT code, r²SCAN+rVV10 single point with density of states (18 atoms, 75 k-points, 405-point k-mesh for the density of states, spin-polarised): 42 s on 16 vCPUs (AMD EPYC)."]}}